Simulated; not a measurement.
{"formula": "SrAgSeF", "space_group": "P4/nmm", "property": "surface energy and band edges", "of": {"face": "(1 0 2)", "termination": "AgF, with Se at 0.33 Å beneath it as cut"}, "method": {"name": "r²SCAN on a slab, with HSE06 for the band edges that are marked so", "program": "dft", "known_error": "In our tests on ten faces, ionisation energies were on average 0.4 eV off in HSE06 and 0.8 in r²SCAN, and up to 1.1 and 1.7 too low (MgO), and seven faces' affinities 0.3 and 0.4 eV off on average, and up to 0.9 and 1.2; the surface energy is untested."}, "notes": ["The band edges are the crystal's own, and leave out the face's states in the gap.", "The cut breaks 7.7 Sr–Se (3.28 Å), 3.8 Ag–Se (2.78 Å) and 3.8 Sr–F (2.49 Å) bonds per nm², besides 3.8 Ag–Ag (2.94 Å) contacts, for the two new faces together.", "The slab is bare and stoichiometric. A learned potential (PET-OMat) chose its cut and starting positions, from which r²SCAN relaxed it, with its middle held. A reconstruction may have been missed.", "The remaining notes are on the crystal's structure and ground state.", "r²SCAN puts Cu's and Ag's filled d levels too high, so such a compound's gap is typically 0.6 to 1.1 eV too narrow, and can close."], "structure": {"origin_choice": 2, "cell": {"a": 4.159, "c": 9.329}, "sites": [["Ag", "2a", 0.75, 0.25, 0], ["Sr", "2c", 0.25, 0.25, 0.3523], ["Se", "2c", 0.25, 0.25, 0.8025], ["F", "2b", 0.75, 0.25, 0.5]], "relaxed_in": "r²SCAN", "starting_structure": "a calculated one, made by putting other elements into a structure from the Materials Project or the Crystallography Open Database and relaxing it with the learned potential PET-OMat", "slab": {"atoms": 48, "thickness_A": 18.6, "surface_cell": {"a": 4.16, "b": 12.5, "gamma": 90.0}}}, "values": {"surface_energy_J_per_m2": 0.51, "ionisation_energy_eV": 4.57, "electron_affinity_eV": 3.02, "ionisation_energy_hse06_eV": 4.91, "electron_affinity_hse06_eV": 2.84, "gap_at_face_eV": 1.07, "filled_surface_states_above_valence_top_eV": 0.48, "tensile_surface_stress_averaged_over_directions_N_per_m": 0.5, "outer_atoms_move_out_from_slab_middle_A": {"F": -0.05, "Ag": -0.4}}, "ground_state": {"method": "r²SCAN", "program": "dft", "energy_above_hull_meV_per_atom": 0, "magnetic_order": "none"}, "run_times": {"this_property": ["The learned potential PET-OMat, first guess at the structure, which DFT may not use (8 atoms): 9 s on 4 vCPUs (AMD EPYC).", "The learned potential PET-OMat, screening and relaxations of candidate slabs, 3 runs (at most 128 atoms): from 43 s (1 face) to 3.6 min (12 faces) on 16 vCPUs (AMD EPYC), summing to 5.0 min.", "r²SCAN relaxation in a fixed cell, 8 runs (cell with vacuum): from 17 s (24 atoms, 8 k-points, 5 steps) to 41 s (40 atoms, 18 k-points, 6 steps) on 16 vCPUs (AMD EPYC), summing to 3.6 min.", "r²SCAN single point, 11 runs: from 5 s (8 atoms, 80 k-points) to 54 s (32 atoms, 16 k-points, cell with vacuum) on 4 vCPUs (AMD EPYC), summing to 4.3 min.", "r²SCAN single point, 5 runs (cell with vacuum): from 13 s (24 atoms, 21 k-points) to 33 s (48 atoms, 10 k-points) on 16 vCPUs (AMD EPYC), summing to 1.9 min.", "r²SCAN single point with band energies, 4 runs (cell with vacuum): from 46 s (40 atoms, 10 k-points, bands at 21 k-points) to 68 s (48 atoms, 16 k-points, bands at 28 k-points) on 16 vCPUs (AMD EPYC), summing to 3.8 min.", "r²SCAN single point with band energies, 2 runs (8 atoms, bands at 1 k-point): 6 s (64 k-points) and 6 s (75 k-points) on 4 vCPUs (AMD EPYC).", "HSE06 single point (8 atoms, 64 k-points): 20 s on 16 vCPUs (Intel Xeon).", "HSE06 single point, 4 runs (cell with vacuum): from 42 s (32 atoms, 3 k-points) to 77 s (24 atoms, 8 k-points) on 16 vCPUs (AMD EPYC), summing to 3.7 min.", "Together these used 5.2 vCPU-hours.", "These runs were for 4 cuts of its faces together."]}}